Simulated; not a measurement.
{"series": "Sc(cyclo[CCHCHCHCH])* → Sc* + cyclo[CCHCHCHCH]*, on the clean faces of conductors", "what_changes": "the face", "about": "These values are gathered from the members' own records, and the series may have further members that aren't given here. A pair of members is compared in the methods that have both. The methods disagree on it if two put it in opposite orders, each by more than any stated margin, and it's otherwise too close to tell if one is within that margin. Signs are counted likewise. A percentage is null where the mean size is within the margin. Agreement between methods doesn't show that they're right.", "quantities": [{"quantity": "the reaction's energy, in eV", "methods_and_checks": ["Plane-wave PAW DFT. rev-vdW-DF2 made the structures and vibrations, from starts that learned potentials proposed, and r²SCAN+rVV10, optB88-vdW and RPBE are single points on those structures. optB88-vdW is close kin to rev-vdW-DF2, so their agreement shows little, and RPBE has no dispersion, so it binds large fragments too weakly. A star marks what is adsorbed. Each fragment is alone in its cell on a clean face, where a film that grows is crowded and rough. Energies are electronic, with no zero-point energy unless they say so. Against 9 binding energies of H, O and small molecules on Ru, Rh and Ir, derived from measurements, the mean absolute error was 0.33 eV (29% of the mean size) in rev-vdW-DF2, 0.49 (43%) in r²SCAN+rVV10, 0.33 (29%) in optB88-vdW and 0.29 (25%) in RPBE. In rev-vdW-DF2, all of them were too strong. RPBE's error is mostly that of NH₃ and two alkanes, which it binds too weakly or not at all. In rev-vdW-DF2, 7 differences between them of over 0.2 eV (0.61 on average) were 25% off, and 100% had the right sign. So rev-vdW-DF2 missed our pass mark (0.2 eV and 25%, with differences under 50% off and 85% right in sign). Trends between faces are barely tested. No measured case had a halogen, a precursor or a large ligand, or was on Mo or a compound. In all 26 whole reactions that were checked against tabulated enthalpies (of metal halides, carbonyls and RuO₄), all four methods put the way from the gaseous precursor to the film too far uphill, by a mean 1.6 to 1.9 eV a molecule (47% to 57% of the mean size). Their spread doesn't show this error, and how it's shared among the steps is unknown."], "members": [{"member": "Al₃Sc(111)", "rev-vdW-DF2": 1.2, "r²SCAN+rVV10": 1.34, "optB88-vdW": 1.21, "RPBE": 1.36}, {"member": "ScSi(010)", "rev-vdW-DF2": 1.41, "r²SCAN+rVV10": 1.65, "optB88-vdW": 1.35, "RPBE": 1.32}], "agreement": {"margin": 0.05, "all methods but RPBE": {"on_each_member's_sign": {"agree": 2, "disagree": 0}, "on_each_pair's_order": {"agree": 1, "disagree": 0}}, "all methods": {"on_each_member's_sign": {"agree": 2, "disagree": 0}, "on_each_pair's_order": {"agree": 0, "disagree": 0, "too_close_to_tell": 1}}, "r²SCAN+rVV10 against rev-vdW-DF2": {"on_each_member's_sign": {"agree": 2, "disagree": 0}, "on_each_pair's_order": {"agree": 1, "disagree": 0}, "mean_difference": 0.19, "mean_absolute_difference_as_percent_of_the_mean_size": 14.6, "mean_absolute_difference_in_changes_between_members_as_percent_of_their_mean_size": 47.6}, "optB88-vdW against rev-vdW-DF2": {"on_each_member's_sign": {"agree": 2, "disagree": 0}, "on_each_pair's_order": {"agree": 1, "disagree": 0}, "mean_difference": -0.025, "mean_absolute_difference_as_percent_of_the_mean_size": 2.7, "mean_absolute_difference_in_changes_between_members_as_percent_of_their_mean_size": 33.3}, "RPBE against rev-vdW-DF2": {"on_each_member's_sign": {"agree": 2, "disagree": 0}, "on_each_pair's_order": {"agree": 0, "disagree": 0, "too_close_to_tell": 1}, "mean_difference": 0.035, "mean_absolute_difference_as_percent_of_the_mean_size": 9.6, "mean_absolute_difference_in_changes_between_members_as_percent_of_their_mean_size": 119.0}}}, {"quantity": "the barrier, as the rise from the reactants to the highest of them, the top and the products, in eV", "methods_and_checks": ["Plane-wave PAW DFT. rev-vdW-DF2 made the structures and vibrations, from starts that learned potentials proposed, and r²SCAN+rVV10, optB88-vdW and RPBE are single points on those structures. optB88-vdW is close kin to rev-vdW-DF2, so their agreement shows little, and RPBE has no dispersion, so it binds large fragments too weakly. A star marks what is adsorbed. Each fragment is alone in its cell on a clean face, where a film that grows is crowded and rough. Energies are electronic, with no zero-point energy unless they say so. Against 15 barriers of small molecules on Ru, Rh, Ir and NiAl, derived from measurements (three are those of functionals that match molecular beams, one of them RPBE), the mean absolute error was 0.41 eV (46% of the mean size) in rev-vdW-DF2, 0.50 (55%) in r²SCAN+rVV10, 0.35 (39%) in optB88-vdW and 0.16 (18%) in RPBE. On average rev-vdW-DF2 put the 7 from the gas 0.56 eV (77%) too low, the 5 splittings on the surface 0.29 eV (31%) too low and the 3 recombinations 0.28 eV (22%) too high. In rev-vdW-DF2, 29 differences between them of over 0.2 eV (0.87 on average) were 58% off, and 86% had the right sign. So rev-vdW-DF2 missed our pass mark (0.2 eV and 25%, with differences under 50% off and 85% right in sign). RPBE met it. Trends between faces are barely tested. No measured case had a halogen, a precursor or a large ligand, or was on Mo or a silicide. In all 26 whole reactions that were checked against tabulated enthalpies (of metal halides, carbonyls and RuO₄), all four methods put the way from the gaseous precursor to the film too far uphill, by a mean 1.6 to 1.9 eV a molecule (47% to 57% of the mean size). Their spread doesn't show this error, and how it's shared among the steps is unknown."], "members": [{"member": "Al₃Sc(111)", "note": "On a rigid slab the saddle has no imaginary mode, so its lowest one is left out of the rates. The top had the program's warning on its electronic state: unconfirmed state. ", "rev-vdW-DF2": 1.77, "r²SCAN+rVV10": 2.02, "optB88-vdW": 1.75, "RPBE": 1.96}, {"member": "ScSi(010)", "note": "On a rigid slab the saddle has no imaginary mode, so its lowest one is left out of the rates.", "rev-vdW-DF2": 1.74, "r²SCAN+rVV10": 2.02, "optB88-vdW": 1.67, "RPBE": 1.77}], "agreement": {"margin": 0.05, "all methods but RPBE": {"on_each_member's_sign": {"agree": 2, "disagree": 0}, "on_each_pair's_order": {"agree": 0, "disagree": 0, "too_close_to_tell": 1}}, "all methods": {"on_each_member's_sign": {"agree": 2, "disagree": 0}, "on_each_pair's_order": {"agree": 0, "disagree": 0, "too_close_to_tell": 1}}, "r²SCAN+rVV10 against rev-vdW-DF2": {"on_each_member's_sign": {"agree": 2, "disagree": 0}, "on_each_pair's_order": {"agree": 0, "disagree": 0, "too_close_to_tell": 1}, "mean_difference": 0.265, "mean_absolute_difference_as_percent_of_the_mean_size": 15.1, "mean_absolute_difference_in_changes_between_members_as_percent_of_their_mean_size": null}, "optB88-vdW against rev-vdW-DF2": {"on_each_member's_sign": {"agree": 2, "disagree": 0}, "on_each_pair's_order": {"agree": 0, "disagree": 0, "too_close_to_tell": 1}, "mean_difference": -0.045, "mean_absolute_difference_as_percent_of_the_mean_size": 2.6, "mean_absolute_difference_in_changes_between_members_as_percent_of_their_mean_size": null}, "RPBE against rev-vdW-DF2": {"on_each_member's_sign": {"agree": 2, "disagree": 0}, "on_each_pair's_order": {"agree": 0, "disagree": 0, "too_close_to_tell": 1}, "mean_difference": 0.11, "mean_absolute_difference_as_percent_of_the_mean_size": 6.3, "mean_absolute_difference_in_changes_between_members_as_percent_of_their_mean_size": null}}}]}